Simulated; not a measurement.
{"formula": "LaBi3Se6", "space_group": "P2_1/m", "property": "point defect", "of": {"defect": "N on Se's site", "site": ["Se", "2e", 0.9669, 0.25, 0.1111]}, "method": {"name": "HSE06 supercell at one k-point, with the atoms held where r²SCAN+rVV10 left them after a search in PBEsol, and corrected for its size", "program": "VASP 6.6.1, with our DFT code for the band gap and the permittivities, and pydefect 0.10.1 for the correction"}, "notes": ["Only the nearest neighbours are listed, so longer bonds may be left out.", "The remaining notes are on the crystal's structure and ground state.", "Without spin–orbit coupling, the gap in r²SCAN+rVV10 of a compound of Pb, Bi or Po can be far wider than the real one, as it is in PbTe and Bi₂Te₃.", "With spin–orbit coupling a gap in r²SCAN+rVV10 is usually too narrow, so it needn't be nearer the real one than the gap without."], "caution": "Some of these results are doubtful; see the notes after them.", "structure": {"cell": {"a": 12.213, "b": 4.164, "c": 12.117, "beta": 108.36}, "sites": [["La", "2e", 0.1918, 0.25, 0.0419], ["Bi", "2e", 0.3385, 0.25, 0.4434], ["Bi", "2e", 0.5978, 0.25, 0.1505], ["Bi", "2e", 0.9711, 0.25, 0.6905], ["Se", "2e", 0.1193, 0.25, 0.4758], ["Se", "2e", 0.2439, 0.25, 0.8015], ["Se", "2e", 0.5723, 0.25, 0.3958], ["Se", "2e", 0.6065, 0.25, 0.9229], ["Se", "2e", 0.7701, 0.25, 0.7508], ["Se", "2e", 0.9669, 0.25, 0.1111]], "relaxed_in": "r²SCAN+rVV10", "starting_structure": "a calculated one from the Alexandria database"}, "values": {"host_band_gap_eV": 1.57, "stable_charges": [2, 1, -1], "transition_levels": [{"charges": "+2/+1", "above_valence_band_eV": 0.37, "below_conduction_band_eV": 1.2}, {"charges": "+1/-1", "above_valence_band_eV": 0.37, "below_conduction_band_eV": 1.2}]}, "ground_state": {"method": "r²SCAN+rVV10", "program": "our DFT code", "energy_above_hull_meV_per_atom": 3, "magnetic_order": "none"}, "notes_on_the_results": {"notes": ["Charges from +3 to −1 were calculated, in a supercell of 60 atoms whose images lie 12.1 Å apart. There, at one mean-value k-point, away from Γ, VASP relaxed 18 defect structures with PBEsol, and then, with r²SCAN+rVV10, the best at each charge that the defect held. A relaxation stops, often at its first step in the second functional, once it is predicted to gain under 4 meV more in the first or 8 meV in the second, and that gain is counted. One that runs out of steps may have up to 50 meV left. The size correction (after Kumagai and Oba) uses a static permittivity of 24 to 43 by axis. Of three sites it is on the one that is lowest at a charge of −1, by 0.02 and 0.22 eV in PBEsol. Its other charges were started only there, and on another site its levels may differ. Of the six sites that Se has, only three were calculated.", "VASP then ran HSE06 on three of the defect's structures and on the perfect cell, with the atoms held. Those are the states that were stable in r²SCAN or might become so, and the hybrid hasn't tested any other charge. The valence-band top is the perfect cell's highest level, moved by r²SCAN's step from its k-point to the true top, and the gap of 1.6 eV is HSE06's by our DFT code. These values leave out spin–orbit coupling, which narrows the ground state's gap by 0.72 eV.", "As the Fermi level rises through the gap, the defect's charge goes from +2 to +1, then −1. (+2/+1) lies 0.37 eV above the valence-band top and 1.20 eV below the conduction-band bottom. (+1/−1) lies 0.37 eV above the valence-band top and 1.20 eV below the conduction-band bottom. It takes more than one electron at once (negative U), and there the charge 0 lies 0.36 eV higher by a hydrogen-like estimate.", "Counting from the valence-band top, the study from r²SCAN+rVV10's energies, in the same gap, has (+2/−1) at 0.26 eV.", "At a charge of −1, it has 3 La at 2.27 to 2.30 Å and 2 Se at 3.41 Å, where Se had 3 La at 3.04 to 3.11 Å, 2 Bi at 3.09 Å and 2 Se at 3.69 Å (of which 2 Bi are now 3.83 to 3.91 Å away), and lies 0.8 Å off the site, and one La atom has moved 0.9 Å towards the defect's site. At a charge of +1, it has 2 Se at 1.94 to 3.48 Å and 2 La at 2.36 to 2.48 Å, where Se had 3 La at 3.04 to 3.11 Å, 2 Bi at 3.09 Å and 2 Se at 3.69 Å (of which 1 La is now 3.62 Å away and 2 Bi are now 3.43 to 4.85 Å away), and lies 1.5 Å off the site. At a charge of +2, with one unpaired electron and 72% of the atoms' spin on one N, it has 2 Se at 1.89 to 3.32 Å and 2 La at 2.51 to 2.53 Å, where Se had 3 La at 3.04 to 3.11 Å, 2 Bi at 3.09 Å and 2 Se at 3.69 Å (of which 1 La is now 3.75 Å away and 2 Bi are now 3.91 to 4.90 Å away), and lies 1.6 Å off the site.", "At a charge of +2, HSE06 leaves a force of 0.7 eV/Å, net of any in the perfect cell, on an atom, so that state might gain up to some tenths of an eV by relaxing.", "The remaining notes are on the crystal's structure and ground state.", "The ground state's band edges weren't searched for again with spin–orbit coupling, so its gap with that may be too wide."], "on_the_method": {"known_error": "Only two deep acceptors' levels were checked, which were 0.06 and 0.13 eV deeper than measured."}}, "run_times": {"this_property": ["Our DFT code, r²SCAN single point (20 atoms, 18 k-points): 16 s on 4 vCPUs (AMD EPYC).", "Our DFT code, r²SCAN single point (20 atoms, 81 k-points): 19 s on 16 vCPUs (Intel Xeon).", "Our DFT code, r²SCAN single point with band energies, 2 runs (20 atoms, 18 k-points): 16 s (bands at 34 k-points) and 33 s (bands at 67 k-points) on 16 vCPUs (AMD EPYC).", "Our DFT code, r²SCAN single point with band energies, 2 runs (20 atoms): 26 s (18 k-points, bands at 11 k-points) and 33 s (36 k-points, bands at 4 k-points) on 4 vCPUs (AMD EPYC).", "Our DFT code, HSE06 single point with band energies (20 atoms, 36 k-points, bands at 4 k-points): 94 min on 32 vCPUs (AMD EPYC).", "Our DFT code, r²SCAN DFPT Γ-point phonons, permittivity and Born charges with their ground state (20 atoms, 48 k-points, further k-points of its own for the field's response): 6.4 min on 16 vCPUs (AMD EPYC).", "pydefect, finite-size charge corrections, 23 runs: 2 to 3 s each on 4 vCPUs (AMD EPYC), summing to 58 s.", "Its runs, timed or not, include those on the perfect crystal, and the semilocal search for the defect's structures."]}}